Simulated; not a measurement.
{"formula": "KSrSbS4", "space_group": "P2_1/m", "property": "relaxed structure and formation energy", "method": {"name": "r²SCAN+rVV10", "program": "dft"}, "notes": ["The values with spin–orbit coupling rest on a further run, with no atom moved. All the others leave it out.", "The hull is built from a list of measured and predicted phases of these elements, in the same method. Most of those were relaxed by a learned potential and then loosely by DFT, which in a few left the potential's cell as it was.", "A label such as S1 counts that element's sites, in the structure's order.", "Our list of phases has no other structure of this formula, so none was compared.", "The gap in r²SCAN+rVV10 is typically 20 to 30% too narrow, by our tests."], "values": {"formation_energy_eV_per_atom": -1.198, "energy_above_hull_meV_per_atom": 25, "cohesive_energy_eV_per_atom": 3.77, "band_gap_eV": 2.35, "gap_is_direct": true, "least_direct_gap_eV": 2.35, "density_g_per_cm3": 3.14, "volume_Å3_per_atom": 28.47, "magnetic_order": "none", "formation_energy_with_spin_orbit_eV_per_atom": -1.195, "band_gap_with_spin_orbit_eV": 2.35, "least_direct_gap_with_spin_orbit_eV": 2.35, "dimensions_of_bonding": 3, "is_polar": false, "nearest_neighbours_Å": {"Sb–S": 2.32, "Sr–S": 3.02, "K–S": 3.2}, "neighbours": {"K": "8 S at 3.20 to 3.62 Å", "Sr": "8 S (6 at 3.02 to 3.12 and 2 at 3.67 Å) and 2 Sb at 3.67 and 3.69 Å [1 more S at 4.36 Å]", "Sb": "4 S (1 at 2.32 and 3 at 2.34 Å) [SbS₄ tetrahedron, angles 101 to 113°]", "S1": "1 Sb at 2.34 Å, 3 Sr (1 at 3.05 and 2 at 3.67 Å) and 1 K at 3.23 Å", "S2": "1 Sb at 2.32 Å, 1 Sr at 3.02 Å and 3 K (1 at 3.20 and 2 at 3.62 Å)", "S3": "1 Sb at 2.34 Å, 2 Sr at 3.06 and 3.12 Å and 2 K at 3.31 and 3.38 Å"}, "shortest_distances_of_other_pairs_Å": {"K–Sb": 3.91}, "lowest_mixture_of_other_formulas": [{"formula": "Sr6Sb6S17", "space_group": "P2_12_12_1", "share_of_atoms": 0.518, "formation_energy_eV_per_atom": -1.249, "structure_is_from": "the Materials Project"}, {"formula": "K3SbS4", "space_group": "Cmc2_1", "share_of_atoms": 0.286, "formation_energy_eV_per_atom": -1.079, "structure_is_from": "the Materials Project"}, {"formula": "K2S5", "space_group": "P2_12_12_1", "share_of_atoms": 0.125, "formation_energy_eV_per_atom": -0.723, "structure_is_from": "the Materials Project"}, {"formula": "SrS", "space_group": "Fm-3m", "share_of_atoms": 0.071, "formation_energy_eV_per_atom": -2.489, "structure_is_from": "the Materials Project"}], "energy_above_that_mixture_meV_per_atom": 25}, "structure": {"cell": {"a": 7.032, "b": 6.906, "c": 8.589, "beta": 107.15}, "sites": [["K", "2e", 0.2388, 0.25, 0.4375], ["Sr", "2e", 0.2674, 0.25, 0.9414], ["Sb", "2e", 0.7211, 0.25, 0.8087], ["S", "2e", 0.9155, 0.25, 0.0813], ["S", "2e", 0.9183, 0.25, 0.6349], ["S", "4f", 0.4995, 0.0111, 0.236]], "relaxed_in": "r²SCAN+rVV10", "before_relaxation": {"source": "a guess, made by putting other elements into a structure that a learned potential had relaxed, and scaling its cell", "space_group": "P2_1/m", "cell": {"a": 7.018, "b": 7.004, "c": 9.137, "beta": 106.84}, "sites": [["K", "2e", 0.2441, 0.25, 0.4374], ["Sr", "2e", 0.2674, 0.25, 0.9493], ["Sb", "2e", 0.7128, 0.25, 0.8114], ["S", "2e", 0.8865, 0.25, 0.0581], ["S", "2e", 0.9084, 0.25, 0.6592], ["S", "4f", 0.4927, 0.0006, 0.2326]]}}, "notes_on_the_results": {"notes": ["DFT reaches this structure both by itself and after a learned potential has taken the relaxation's first steps. No distortion of lower symmetry was looked for, except any that an order of spins or orbitals brings, so the crystal may be unstable against one.", "Through its 8 S, Sr shares edges with 4 Sr and 4 Sb, and corners with 2 Sr. Through its 4 S, Sb shares edges with 4 Sr. That count leaves out K.", "The formation energy is relative to bcc K, fcc Sr (ferromagnetic in r²SCAN+rVV10, unlike the real metal; the moments lower that metal by about 8 meV per Sr atom), rhombohedral Sb and orthorhombic S₈.", "No moments survive from a start with parallel spins.", "The band gap is direct, at Γ."], "on_the_method": {"known_error": "On compounds with a large volume per atom in our tests, it missed measured formation enthalpies by 0.06 eV per atom and volumes by 1.7% on average. Its competing phases and elements may have used any of our builds. Put on one zero, their energies agreed within 0.13 meV per atom in nine of ten, but about one magnetic run in fifty ended in another state."}}, "run_times": {"relaxation_and_ground_state": ["The learned potential PET-MAD, first guess at the structure, which DFT may not use (14 atoms): 16 s on 4 vCPUs (Intel Xeon).", "r²SCAN+rVV10 single point, 3 runs (14 atoms): from 15 s (3×3×3 k-mesh) to 31 s (24 k-points, spin-polarised) on 4 vCPUs (Intel Xeon), summing to 75 s.", "r²SCAN+rVV10 single point (14 atoms, 96 k-points): 18 s on 16 vCPUs (Intel Xeon).", "r²SCAN+rVV10 relaxation, 3 runs (14 atoms): from 3 s (3×3×3 k-mesh, 2 steps) to 11 s (24 k-points, 6 steps) on 16 vCPUs, summing to 24 s.", "r²SCAN+rVV10 single point with band energies (14 atoms, 24 k-points, bands at 75 k-points): 31 s on 16 vCPUs (Intel Xeon).", "r²SCAN+rVV10 single point with band energies (14 atoms, 24 k-points, bands at 5 k-points): 18 s on 4 vCPUs (Intel Xeon).", "r²SCAN+rVV10+SOC single point with band energies (14 atoms, 3×3×3 k-mesh, bands at 12 k-points): 20 s on 16 vCPUs (Intel Xeon).", "Together these used 32 vCPU-minutes."]}}